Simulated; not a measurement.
{"series": "A metal's adatom takes a ligand from the terrace and desorbs (the metal and its face: Mo on Mo(110); the atoms of that element that it already has: 3; its other ligands, which are O atoms: 0; the atoms of that element on the cell's terrace: 1)", "what_changes": "the element that it takes", "about": "These values are gathered from the members' own records, and the series may have further members that aren't given here. A pair of members is compared in the methods that have both. The methods disagree on it if two put it in opposite orders, each by more than any stated margin, and it's otherwise too close to tell if one is within that margin. Signs are counted likewise. A percentage is null where the mean size is within the margin. Agreement between methods doesn't show that they're right.", "quantities": [{"quantity": "the reaction energy of the ligand's uptake, to the lowest adsorbed product found, in eV", "methods_and_checks": ["Plane-wave PAW DFT on slabs in the DFT code, with no zero-point terms. A learned potential proposed the structures, r²SCAN+rVV10 converged them, and any other method is a single point on those. This sort of step hasn't been checked against measurements. In a related check of 14 measured bonds of H, O, Cl and I atoms to metals, r²SCAN+rVV10 overbound by a mean 12% (28% in the four with a halogen), where RPBE erred by 5%. RPBE has no dispersion term, so can put a state that dispersion binds, as it does a large adsorbed molecule, far too high. The methods' agreement is therefore also counted without it."], "members": [{"member": "F", "note": "Its own record lists a doubt. It counts from a form of the surface 0.45 eV below the prepared one.", "r²SCAN+rVV10": 0.13, "rev-vdW-DF2": 0.17, "RPBE": 0.3}, {"member": "Cl", "note": "Its own record lists a doubt. One of its adsorbed product's ligands still sits in a hollow of the terrace.", "r²SCAN+rVV10": 0.22, "rev-vdW-DF2": 0.18, "RPBE": 0.06}, {"member": "Br", "note": "Its own record lists a doubt. It counts from a form of the surface 0.20 eV below the prepared one. One of its adsorbed product's ligands still sits in a hollow of the terrace.", "r²SCAN+rVV10": 0.37, "rev-vdW-DF2": 0.34, "RPBE": 0.36}, {"member": "I", "note": "No minimum of the adsorbed product was found."}], "agreement": {"margin": 0.03, "all methods but RPBE": {"on_each_member's_sign": {"agree": 3, "disagree": 0}, "on_each_pair's_order": {"agree": 2, "disagree": 0, "too_close_to_tell": 1}}, "all methods": {"on_each_member's_sign": {"agree": 3, "disagree": 0}, "on_each_pair's_order": {"agree": 2, "disagree": 1}}, "rev-vdW-DF2 against r²SCAN+rVV10": {"on_each_member's_sign": {"agree": 3, "disagree": 0}, "on_each_pair's_order": {"agree": 2, "disagree": 0, "too_close_to_tell": 1}, "mean_difference": -0.01, "mean_absolute_difference_as_percent_of_the_mean_size": 15.3, "mean_absolute_difference_in_changes_between_members_as_percent_of_their_mean_size": 33.3}, "RPBE against r²SCAN+rVV10": {"on_each_member's_sign": {"agree": 3, "disagree": 0}, "on_each_pair's_order": {"agree": 2, "disagree": 1}, "mean_difference": 0.0, "mean_absolute_difference_as_percent_of_the_mean_size": 47.2, "mean_absolute_difference_in_changes_between_members_as_percent_of_their_mean_size": 137.5}}}, {"quantity": "the desorption energy of the lowest adsorbed product found, in eV", "methods_and_checks": ["Plane-wave PAW DFT on slabs in the DFT code, with no zero-point terms. A learned potential proposed the structures, r²SCAN+rVV10 converged them, and any other method is a single point on those. This sort of step hasn't been checked against measurements. In a related check of 14 measured bonds of H, O, Cl and I atoms to metals, r²SCAN+rVV10 overbound by a mean 12% (28% in the four with a halogen), where RPBE erred by 5%. RPBE has no dispersion term, so can put a state that dispersion binds, as it does a large adsorbed molecule, far too high. The methods' agreement is therefore also counted without it."], "members": [{"member": "F", "note": "Its own record lists a doubt.", "r²SCAN+rVV10": 4.53, "rev-vdW-DF2": 4.32, "RPBE": 2.74}, {"member": "Cl", "note": "Its own record lists a doubt. One of its adsorbed product's ligands still sits in a hollow of the terrace.", "r²SCAN+rVV10": 5.91, "rev-vdW-DF2": 5.73, "RPBE": 3.57}, {"member": "Br", "note": "Its own record lists a doubt. One of its adsorbed product's ligands still sits in a hollow of the terrace.", "r²SCAN+rVV10": 6.64, "rev-vdW-DF2": 6.39, "RPBE": 4.06}, {"member": "I", "note": "No minimum of the adsorbed product was found."}], "agreement": {"margin": 0.03, "all methods but RPBE": {"on_each_member's_sign": {"agree": 3, "disagree": 0}, "on_each_pair's_order": {"agree": 3, "disagree": 0}}, "all methods": {"on_each_member's_sign": {"agree": 3, "disagree": 0}, "on_each_pair's_order": {"agree": 3, "disagree": 0}}, "rev-vdW-DF2 against r²SCAN+rVV10": {"on_each_member's_sign": {"agree": 3, "disagree": 0}, "on_each_pair's_order": {"agree": 3, "disagree": 0}, "mean_difference": -0.213, "mean_absolute_difference_as_percent_of_the_mean_size": 3.7, "mean_absolute_difference_in_changes_between_members_as_percent_of_their_mean_size": 3.3}, "RPBE against r²SCAN+rVV10": {"on_each_member's_sign": {"agree": 3, "disagree": 0}, "on_each_pair's_order": {"agree": 3, "disagree": 0}, "mean_difference": -2.24, "mean_absolute_difference_as_percent_of_the_mean_size": 39.3, "mean_absolute_difference_in_changes_between_members_as_percent_of_their_mean_size": 37.4}}}, {"quantity": "the reaction energy, to the product in the gas, in eV", "methods_and_checks": ["Plane-wave PAW DFT on slabs in the DFT code, with no zero-point terms. A learned potential proposed the structures, r²SCAN+rVV10 converged them, and any other method is a single point on those. This sort of step hasn't been checked against measurements. In a related check of 14 measured bonds of H, O, Cl and I atoms to metals, r²SCAN+rVV10 overbound by a mean 12% (28% in the four with a halogen), where RPBE erred by 5%. RPBE has no dispersion term, so can put a state that dispersion binds, as it does a large adsorbed molecule, far too high. The methods' agreement is therefore also counted without it."], "members": [{"member": "F", "note": "Its own record lists a doubt. It counts from a form of the surface 0.45 eV below the prepared one.", "r²SCAN+rVV10": 4.66, "rev-vdW-DF2": 4.5, "RPBE": 3.04}, {"member": "Cl", "note": "Its own record lists a doubt. One of its adsorbed product's ligands still sits in a hollow of the terrace.", "r²SCAN+rVV10": 6.13, "rev-vdW-DF2": 5.91, "RPBE": 3.62}, {"member": "Br", "note": "Its own record lists a doubt. It counts from a form of the surface 0.20 eV below the prepared one. One of its adsorbed product's ligands still sits in a hollow of the terrace.", "r²SCAN+rVV10": 7.01, "rev-vdW-DF2": 6.73, "RPBE": 4.42}, {"member": "I", "note": "Its value was withheld."}], "agreement": {"margin": 0.03, "all methods but RPBE": {"on_each_member's_sign": {"agree": 3, "disagree": 0}, "on_each_pair's_order": {"agree": 3, "disagree": 0}}, "all methods": {"on_each_member's_sign": {"agree": 3, "disagree": 0}, "on_each_pair's_order": {"agree": 3, "disagree": 0}}, "rev-vdW-DF2 against r²SCAN+rVV10": {"on_each_member's_sign": {"agree": 3, "disagree": 0}, "on_each_pair's_order": {"agree": 3, "disagree": 0}, "mean_difference": -0.22, "mean_absolute_difference_as_percent_of_the_mean_size": 3.7, "mean_absolute_difference_in_changes_between_members_as_percent_of_their_mean_size": 5.1}, "RPBE against r²SCAN+rVV10": {"on_each_member's_sign": {"agree": 3, "disagree": 0}, "on_each_pair's_order": {"agree": 3, "disagree": 0}, "mean_difference": -2.24, "mean_absolute_difference_as_percent_of_the_mean_size": 37.8, "mean_absolute_difference_in_changes_between_members_as_percent_of_their_mean_size": 41.3}}}]}